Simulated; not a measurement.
{"series": "Guests in place of Si at the coincidence interface of Pnma NiSi(010) with two sheets of graphene", "what_changes": "the guest", "about": "These values are gathered from the members' own records, and the series may have further members that aren't given here. A pair of members is compared in the methods that have both. The methods disagree on it if two put it in opposite orders, each by more than any stated margin, and it's otherwise too close to tell if one is within that margin. Signs are counted likewise. A percentage is null where the mean size is within the margin. Agreement between methods doesn't show that they're right.", "quantities": [{"quantity": "segregation energy, in eV: the guest's lowest form at the interface less its lowest in the bulk, so negative where it's bound", "methods_and_checks": ["r²SCAN+rVV10 relaxations, from a learned potential's search, with the other methods as single points on those structures, scaled to their own lattices. They're at 0 K, with one guest in a small periodic cell. A guest is kept to its named sort of site, in the bulk too, though it may prefer another. In our tests on 6 cases at interfaces, twice the area moved the lowest segregation energy by 0.04 eV on average (8% of the mean size, and at most 0.11 eV), and the change in the work of separation by 0.07 eV on average (8% of the mean size, and at most 0.18 eV). Harder searches on other potentials found a form over 0.05 eV lower, in the bulk or at the interface, in none of 20 random cases, and on the faces in 4 of 20. None of those tests had a compound wire or SiO2. Too few measurements could be compared to pass or fail our segregation energies at interfaces. Against the only one, a loosely measured enthalpy at Al's interface with Al₂O₃, r²SCAN bound the guest too weakly, by 57% of the measured size."], "members": [{"member": "B in place of Si", "r²SCAN+rVV10": -0.78, "rev-vdW-DF2": -0.7, "RPBE+D4": -0.51}, {"member": "C in place of Si", "note": "A form at the interface that relaxed about 0.6 eV lower isn't counted, since in it the guest and another defect lie apart.", "r²SCAN+rVV10": -1.54, "rev-vdW-DF2": -1.46, "RPBE+D4": -1.54}, {"member": "Al in place of Si", "r²SCAN+rVV10": -0.36, "rev-vdW-DF2": -0.32, "RPBE+D4": -0.46}, {"member": "P in place of Si", "r²SCAN+rVV10": -0.74, "rev-vdW-DF2": -0.65, "RPBE+D4": -0.68}, {"member": "S in place of Si", "r²SCAN+rVV10": -2.02, "rev-vdW-DF2": -1.8, "RPBE+D4": -1.96}, {"member": "Cl in place of Si", "r²SCAN+rVV10": -3.6, "rev-vdW-DF2": -3.32, "RPBE+D4": -3.59}, {"member": "Ni in place of Si", "note": "In RPBE+D4, in the perfect crystal, the program questioned a state or an energy (dispersion_reference_change).", "r²SCAN+rVV10": -1.32, "rev-vdW-DF2": -1.27, "RPBE+D4": -1.39}, {"member": "As in place of Si", "r²SCAN+rVV10": -1.32, "rev-vdW-DF2": -1.22, "RPBE+D4": -1.36}, {"member": "Sb in place of Si", "r²SCAN+rVV10": -2.27, "rev-vdW-DF2": -2.13, "RPBE+D4": -2.4}], "agreement": {"margin": 0.05, "all methods": {"on_each_member's_sign": {"agree": 9, "disagree": 0}, "on_each_pair's_order": {"agree": 33, "disagree": 0, "too_close_to_tell": 3}}, "rev-vdW-DF2 against r²SCAN+rVV10": {"on_each_member's_sign": {"agree": 9, "disagree": 0}, "on_each_pair's_order": {"agree": 34, "disagree": 0, "too_close_to_tell": 2}, "mean_difference": 0.12, "mean_absolute_difference_as_percent_of_the_mean_size": 7.7, "mean_absolute_difference_in_changes_between_members_as_percent_of_their_mean_size": 8.0}, "RPBE+D4 against r²SCAN+rVV10": {"on_each_member's_sign": {"agree": 9, "disagree": 0}, "on_each_pair's_order": {"agree": 33, "disagree": 0, "too_close_to_tell": 3}, "mean_difference": 0.00667, "mean_absolute_difference_as_percent_of_the_mean_size": 5.3, "mean_absolute_difference_in_changes_between_members_as_percent_of_their_mean_size": 11.8}}}, {"quantity": "change in the ideal work of separation, in eV for each guest, when the interface is parted into two free faces, with the guest on the face of the wire", "methods_and_checks": ["r²SCAN+rVV10 relaxations, from a learned potential's search, with the other methods as single points on those structures, scaled to their own lattices. They're at 0 K, with one guest in a small periodic cell. A guest is kept to its named sort of site, in the bulk too, though it may prefer another. In our tests on 6 cases at interfaces, twice the area moved the lowest segregation energy by 0.04 eV on average (8% of the mean size, and at most 0.11 eV), and the change in the work of separation by 0.07 eV on average (8% of the mean size, and at most 0.18 eV). Harder searches on other potentials found a form over 0.05 eV lower, in the bulk or at the interface, in none of 20 random cases, and on the faces in 4 of 20. None of those tests had a compound wire or SiO2. This sort missed its lab check, of the sign of a guest's effect on adhesion. With the guest in the lowest form that counted on either face, r²SCAN (in some cases r²SCAN+rVV10) had the right sign in 12 of 13 cases where it lowers a measured adhesion, and in 6 of 11 where it raises one (3 of 11 before we found values on oxides' faces unsound, and stopped counting them). With the guest kept on the wire's face those were 9 of 13 and 9 of 11. Most of the measurements are loose, and a bare face can be far more reactive than a real one."], "members": [{"member": "C in place of Si", "note": "A form at the interface that relaxed about 0.6 eV lower isn't counted, since in it the guest and another defect lie apart.", "r²SCAN+rVV10": -0.18, "rev-vdW-DF2": -0.23, "RPBE+D4": -0.12}, {"member": "Al in place of Si", "r²SCAN+rVV10": -0.03, "rev-vdW-DF2": -0.01, "RPBE+D4": -0.01}, {"member": "P in place of Si", "r²SCAN+rVV10": 0.02, "rev-vdW-DF2": 0.01, "RPBE+D4": 0.03}, {"member": "S in place of Si", "r²SCAN+rVV10": -0.17, "rev-vdW-DF2": -0.22, "RPBE+D4": 0.05}, {"member": "Cl in place of Si", "r²SCAN+rVV10": -0.61, "rev-vdW-DF2": -0.54, "RPBE+D4": -0.7}, {"member": "Ni in place of Si", "note": "In RPBE+D4, in the perfect crystal, the program questioned a state or an energy (dispersion_reference_change).", "r²SCAN+rVV10": 0.03, "rev-vdW-DF2": -0.02, "RPBE+D4": 0.03}, {"member": "As in place of Si", "r²SCAN+rVV10": 0.0, "rev-vdW-DF2": 0.0, "RPBE+D4": 0.08}, {"member": "Sb in place of Si", "r²SCAN+rVV10": -0.15, "rev-vdW-DF2": -0.12, "RPBE+D4": -0.01}], "agreement": {"margin": 0.05, "all methods": {"on_each_member's_sign": {"agree": 2, "disagree": 0, "too_close_to_tell": 6}, "on_each_pair's_order": {"agree": 12, "disagree": 2, "too_close_to_tell": 14}}, "rev-vdW-DF2 against r²SCAN+rVV10": {"on_each_member's_sign": {"agree": 4, "disagree": 0, "too_close_to_tell": 4}, "on_each_pair's_order": {"agree": 19, "disagree": 0, "too_close_to_tell": 9}, "mean_difference": -0.005, "mean_absolute_difference_as_percent_of_the_mean_size": 23.5, "mean_absolute_difference_in_changes_between_members_as_percent_of_their_mean_size": 23.9}, "RPBE+D4 against r²SCAN+rVV10": {"on_each_member's_sign": {"agree": 2, "disagree": 0, "too_close_to_tell": 6}, "on_each_pair's_order": {"agree": 12, "disagree": 1, "too_close_to_tell": 15}, "mean_difference": 0.055, "mean_absolute_difference_as_percent_of_the_mean_size": 52.1, "mean_absolute_difference_in_changes_between_members_as_percent_of_their_mean_size": 51.1}}}]}